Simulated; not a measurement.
{"formula": "Pd8Ga2Se", "space_group": "C2/m", "property": "Bader charges", "method": {"name": "r²SCAN, with Bader's analysis of the density", "program": "our DFT code", "known_error": "In our tests on over 100 crystals, our DFT code's and VASP's mean charges of an element differed by 0.01 e in the median, and by about 0.3 e at most, in perchlorates, where our DFT code's match a calculation with all the electrons."}, "notes": ["Sites are numbered by element in the order of the structure's list, and are given only where an element's atoms differ by 0.05 e or more.", "A Bader charge is not an oxidation state: in a salt it's usually smaller, and in an alloy it also counts how the atoms share the space.", "Our own script averages the atoms' charges, and gives any maximum of the density on a bond between two like atoms of a non-metal or metalloid to those atoms.", "Electrons between the atoms, as in an electride, count as an atom's unless the density has a maximum there."], "values": {"mean_charges_e": {"Pd": -0.16, "Ga": 0.69, "Se": -0.13}, "charges_of_unlike_sites_e": {"Pd1": -0.12, "Pd2": -0.21, "Pd3": -0.22, "Pd4": -0.07}, "mean_basin_volumes_Å3": {"Pd": 16.3, "Ga": 11.1, "Se": 15.7}}, "structure": {"cell": {"a": 14.935, "b": 4.144, "c": 5.722, "beta": 107.63}, "sites": [["Pd", "4i", 0.0967, 0, 0.4518], ["Pd", "4i", 0.1628, 0, 0.959], ["Pd", "4i", 0.2954, 0, 0.7005], ["Pd", "4i", 0.4743, 0, 0.2357], ["Ga", "4i", 0.3164, 0, 0.2944], ["Se", "2a", 0, 0, 0]], "relaxed_in": "r²SCAN", "starting_structure": "a calculated one from the Alexandria database"}, "ground_state": {"method": "r²SCAN", "program": "our DFT code", "energy_above_hull_meV_per_atom": 24, "magnetic_order": "none"}, "notes_on_the_results": {"notes": ["The remaining notes are on the crystal's structure and ground state.", "Another structure of this formula, one built by analogy with a form of Pd₈In₂Se, in space group P4/mmm, lies 5 meV per atom below the crystal."]}, "run_times": {"this_property": ["Our DFT code, r²SCAN single point with Bader charges (11 atoms, 576 k-points): 24 s on 16 vCPUs (AMD EPYC)."]}}